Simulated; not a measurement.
{"formula": "AgZr4S8", "space_group": "R-3m", "property": "Bader charges", "method": {"name": "r²SCAN, with Bader's analysis of the density", "program": "our DFT code", "known_error": "In our tests on over 100 crystals, our DFT code's and VASP's mean charges of an element differed by 0.01 e in the median, and by about 0.3 e at most, in perchlorates, where our DFT code's match a calculation with all the electrons."}, "notes": ["A Bader charge is not an oxidation state: in a salt it's usually smaller, and in an alloy it also counts how the atoms share the space.", "Our own script averages the atoms' charges, and gives any maximum of the density on a bond between two like atoms of a non-metal or metalloid to those atoms.", "Electrons between the atoms, as in an electride, count as an atom's unless the density has a maximum there."], "values": {"mean_charges_e": {"Ag": 0.57, "Zr": 2.14, "S": -1.14}, "mean_basin_volumes_Å3": {"Ag": 19.0, "Zr": 12.5, "S": 28.9}}, "structure": {"cell": {"a": 7.343, "c": 19.442}, "sites": [["Ag", "3a", 0, 0, 0], ["Zr", "3b", 0, 0, 0.5], ["Zr", "9d", 0.5, 0, 0.5], ["S", "6c", 0, 0, 0.2416], ["S", "18h", 0.166, 0.834, 0.576]], "relaxed_in": "r²SCAN", "starting_structure": "a calculated one from the Alexandria database"}, "ground_state": {"method": "r²SCAN", "program": "our DFT code", "energy_above_hull_meV_per_atom": 55, "magnetic_order": "none"}, "notes_on_the_results": {"notes": ["The remaining notes are on the crystal's structure and ground state.", "Another structure of this formula, one built by analogy with a form of CuZr₄S₈, in space group F-43m, lies 36 meV per atom below the crystal.", "The ground state's Fermi level lies about 0.4 eV above a gap of about 1.1 eV, with 1 electron between them for every 13 atoms."]}, "run_times": {"this_property": ["Our DFT code, r²SCAN single point with Bader charges (13 atoms, 7×7×7 k-mesh): 16 s on 4 vCPUs (AMD EPYC)."]}}